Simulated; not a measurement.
{"formula": "RuRhPt", "space_group": "Imm2", "property": "orbital make-up of the electronic states", "method": {"name": "r²SCAN, with Löwdin's projections of the states", "program": "our DFT code", "known_error": "In our tests on 61 crystals, our DFT code and VASP agreed within 0.05 eV on a centre and 1 point on a share nine times in ten, but another choice of orbitals often changes a share by 10 to 60% of itself, and typically moves a centre by 0.1 eV, or by 0.3 for an early metal's d and 0.7 for a metal's p."}, "notes": ["Our DFT code projects the states on free atoms' orbitals, made orthogonal by Löwdin's method, and our own script averages over energy, so counts and shares are approximate.", "A shell's centre is the mean energy of the middle 80% of its filled states, over all its element's atoms, and its marks are the means around their 10% and 90% points. Its count includes its share of the bonds, so a formally empty shell has one too.", "Energies are from the Fermi level, and states are counted down to −12 eV. A shell may have gaps between its marks, so its centre is a mean and needn't be a level. Weight in a distant band can pull a mark far out, and the centre too.", "Densities of states are of both spins, and are converged to about 5%, except beside narrow peaks and in dips. Those at the Fermi level are averaged over about 0.1 eV, so beside a steep edge they take in its tail.", "The rest of the states lies in shells that aren't named, such as most elements' outer s, or in no orbital, as between the atoms. Most metals' empty p shells aren't projected on, so their neighbours' counts and shares take in part of that weight.", "These states are calculated without spin–orbit coupling, which would split Pt 5d."], "values": {"filled_shells": {"Ru 4d": {"electrons_per_atom": 7.2, "centre_eV": -3.11, "lower_mark_eV": -6.1, "upper_mark_eV": -0.7}, "Rh 4d": {"electrons_per_atom": 8.2, "centre_eV": -3.2, "lower_mark_eV": -6.0, "upper_mark_eV": -0.9}, "Pt 5d": {"electrons_per_atom": 8.8, "centre_eV": -4.22, "lower_mark_eV": -6.3, "upper_mark_eV": -1.3}}, "states_at_the_fermi_level_per_eV_per_atom": 1.06, "mean_states_per_eV_per_atom_in_ranges_from_the_fermi_level": {"−1.5 to 0 eV": 1.03, "−0.3 to 0 eV": 0.86, "0 to 0.3 eV": 1.31, "0 to 1.5 eV": 1.09}, "shares_at_the_fermi_level_percent": {"Ru 4d": 45, "Rh 4d": 29, "Pt 5d": 21, "the rest": 5}, "states_at_the_fermi_level_per_eV_per_atom_of_its_element": {"Ru 4d": 1.44, "Rh 4d": 0.94, "Pt 5d": 0.67}}, "structure": {"cell": {"a": 2.711, "b": 3.835, "c": 8.152}, "sites": [["Ru", "2a", 0, 0, 0], ["Rh", "2a", 0, 0, 0.3418], ["Pt", "2a", 0, 0, 0.6684]], "relaxed_in": "r²SCAN", "starting_structure": "a calculated one from the Alexandria database"}, "ground_state": {"method": "r²SCAN", "program": "our DFT code", "energy_above_hull_meV_per_atom": 29, "magnetic_order": "none"}, "notes_on_the_results": {"notes": ["Within 1.5 eV of the Fermi level the density of states, per eV and atom and averaged over about 0.1 eV, is highest (1.74) at +0.50 eV. It stays above half of that from −0.13 to +1.03 eV. Within 1.5 eV of the Fermi level it is lowest (0.25) at the upper end of that range."]}, "run_times": {"this_property": ["Our DFT code, r²SCAN single point with density of states (3 atoms, 14×14×14 k-mesh, 25×25×25 k-mesh for the density of states): 26 s on 16 vCPUs (AMD EPYC)."]}}